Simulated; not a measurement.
{"material": "P-6m2 WN(0001) on Fm-3m CoSi₂(111)", "family": "joints between two conductors", "design": {"substrate": "CoSi2", "film": "WN", "fit": 1}, "method": "One abrupt interface between two stoichiometric slabs in vacuum, at 0 K, with the film strained to the substrate. Indices are on the axes of each space group's standard setting. Each crystal was relaxed beforehand in r²SCAN+rVV10 in VASP. The learned potential PET-MAD ranked its faces and endings, and with D3 chose the arrangement, and but for magnetic metals and some other magnets set the film's thinning and inner displacements and each slab's far face, which DFT holds as they are. r²SCAN+rVV10 in our DFT code (PAW, 480 eV, dipole correction) relaxed up to 6 Å on each side of the interface, and the same atoms of each slab alone, for up to three pairs of endings. The values are those of the pair with the highest work of separation less the cost of its two cuts, which is the potential's less what the bare slabs gain in DFT.", "check_against_measurements": {"summary": "The works were compared with published values for 30 pairs. The 6 pairs of solid elements, whose values rest on estimated surface energies, were 0.27 J/m² off (root mean square), but the 24 of a metal on a carbide, nitride or boride, mostly measured as liquid drops and then raised by 28% (the median by which the solid metals' calculated surface energies exceed their liquids' measured surface tensions), were 1.3 J/m² too high on average, and their differences hardly beat predicting none (1.15 against 1.26 J/m²). The work functions of 41 faces, nearly all of elements, were 0.31 eV off, and 0.11 eV too low on average. Works between other compounds, and the distance, are unchecked. About a fifth of the library was added after this comparison: most of its magnets, ordered alloys and semimetals, every crystal of over 24 atoms, and those with Pr, Nd or a noble gas.", "properties": {"work of separation": {"bar": "missed, with an error in a change of 1.18 J/m², against a bar of 0.45 and 1.44 for predicting no change", "least_change_taken_as_resolved": "1.45 J/m²"}, "contact potential": {"bar": "missed, with an error in a change of 0.41 eV, against a bar of 0.30 and 0.82 for predicting no change", "least_change_taken_as_resolved": "0.45 eV"}}}, "warnings": ["Nothing tests how far the two crystals would react in time, or whether this interface could be grown. Other faces, endings or oxygen contents can give very different values."], "caution": "Some of these results are doubtful; see the notes after them.", "substrate": {"formula": "CoSi2", "space_group": "Fm-3m", "lattice_lengths_A": [5.308, 5.308, 5.308], "face": "(111)", "cells_in_the_ending": 1, "outer_planes_before_relaxing": "Si, Co at 0.8 Å, Si at 1.5 Å", "on_the_relaxed_bare_face": "each element's outermost atom lies at a depth of 0.0 Å for Si and 0.7 Å for Co", "bare_work_function_eV": 5.22}, "film": {"formula": "WN", "space_group": "P-6m2", "lattice_lengths_A": [2.845, 2.845, 2.888], "face": "(0001)", "cells_in_the_ending": 1, "outer_planes_before_relaxing": "W, N at 1.4 Å, W at 2.9 Å", "on_the_relaxed_bare_face": "each element's outermost atom lies at a depth of 0.0 Å for W and 1.4 Å for N", "note": "The lattice lengths are the unstrained crystal's, and the bare levels the strained film's.", "bare_work_function_eV": 5.29}, "fit": "7 cells of WN(0001) on 4 of CoSi₂(111), with [5-4-10] along [10-1], in 48.8 Å² and 104 atoms; the film is strained by −0.3% and −0.3% in the plane and +0.4% along its normal", "values": {"work_of_separation_J_per_m2": 4.92, "shortest_distance_across_A": 2.43, "contact_potential_eV": 0.07}, "standard_errors": {}, "definitions": {"work_of_separation_J_per_m2": "The energy to part the interface into two relaxed slabs, with the film still strained.", "shortest_distance_across_A": "The shortest distance between an atom of the substrate and one of the film.", "contact_potential_eV": "The film's work function less the substrate's, on the bare faces that join."}, "search": ["the learned potential PET-MAD, with D3's dispersion, relaxed 32 placings of 2 pairs of endings, and has a work of separation of 4.67 J/m² for this one", "CoSi₂ ends, before relaxing and in one cell of its face, in Si, Co at 0.8 Å, Si at 1.5 Å", "WN ends, before relaxing and in one cell of its face, in W, N at 1.4 Å, W at 2.9 Å"], "other_endings": [], "bonding": "shortest distance across 2.43 Å (W–Si, the film's atom first); contacts within 1.17 times their covalent radii and 0.7 Å of both atoms' shortest: W–Si 26.6 per nm² at 2.43–2.97 Å, W–Co 18.4 per nm² at 2.79–2.89 Å", "structure": {"cell_A": [[7.507, 0.0, 0.0], [-3.753, 6.501, 0.0], [0.0, 0.0, 35.84]], "symbols": "Si Co Si Si Co Si Si Co Si Si Co Si Si Co Si Si Co Si Si Co Si Si Co Si Si Co Si Si Co Si Si Co Si Si Co Si Si Co Si Si Co Si Si Co Si Si Co Si N W N W N W N W N W N W N W N W N W N W N W N W N W N W N W N W N W N W N W N W N W N W N W N W N W N W N W N W", "substrate_atoms": 48, "positions_from_the_learned_potential_A": [[-0.01, 2.17, 6.78], [3.75, 6.5, 7.4], [1.87, 1.08, 8.18], [7.5, 0.0, 9.7], [1.87, 1.08, 10.47], [-0.0, 2.17, 11.24], [1.87, 1.07, 12.76], [-0.0, 2.16, 13.56], [-3.73, 6.49, 14.28], [0.0, 2.16, 15.77], [0.18, 0.01, 16.67], [2.0, 1.28, 17.14], [-1.88, 5.42, 6.78], [5.63, 3.25, 7.4], [-0.0, 4.33, 8.18], [5.63, 3.25, 9.7], [-0.01, 4.33, 10.47], [-1.88, 5.42, 11.24], [0.02, 4.33, 12.76], [-1.86, 5.39, 13.55], [5.61, 3.23, 14.28], [-1.88, 5.37, 15.75], [5.55, 3.08, 16.67], [-0.24, 4.34, 17.13], [3.75, 2.17, 6.78], [-0.0, 6.5, 7.4], [5.63, 1.08, 8.18], [3.75, 0.0, 9.7], [5.62, 1.08, 10.47], [3.75, 2.17, 11.24], [5.62, 1.1, 12.76], [3.72, 2.16, 13.55], [-0.0, 6.5, 14.31], [3.72, 2.19, 15.75], [-0.0, 6.5, 16.84], [5.75, 0.87, 17.14], [1.87, 5.42, 6.78], [1.87, 3.25, 7.4], [3.75, 4.33, 8.18], [1.87, 3.25, 9.7], [3.75, 4.33, 10.47], [1.87, 5.42, 11.24], [3.75, 4.33, 12.76], [1.88, 5.45, 13.55], [1.87, 3.28, 14.28], [1.92, 5.43, 15.75], [1.77, 3.4, 16.67], [3.75, 4.33, 17.28], [1.6, 1.85, 29.06], [2.68, 3.09, 27.92], [1.6, 1.85, 26.39], [2.67, 3.09, 25.01], [1.6, 1.85, 23.6], [2.68, 3.08, 22.15], [1.63, 1.83, 20.8], [2.58, 3.08, 19.29], [-0.54, 3.71, 29.06], [0.53, 4.95, 27.92], [-0.54, 3.71, 26.39], [0.53, 4.95, 25.01], [-0.54, 3.71, 23.6], [0.53, 4.94, 22.15], [-0.53, 3.74, 20.8], [0.6, 5.0, 19.28], [6.43, 0.92, 29.06], [-0.01, 2.16, 27.92], [6.43, 0.92, 26.39], [-0.01, 2.16, 25.01], [6.43, 0.93, 23.6], [-0.0, 2.16, 22.06], [6.4, 0.91, 20.8], [-0.0, 2.16, 18.43], [-2.69, 5.57, 29.06], [2.14, 0.3, 27.92], [-2.69, 5.57, 26.39], [2.14, 0.3, 25.01], [-2.69, 5.56, 23.59], [2.14, 0.31, 22.15], [-2.7, 5.56, 20.75], [2.15, 0.23, 19.28], [4.28, 2.78, 29.06], [-2.15, 4.02, 27.92], [4.28, 2.78, 26.39], [-2.15, 4.02, 25.01], [4.28, 2.78, 23.59], [-2.14, 4.03, 22.15], [4.28, 2.8, 20.75], [-2.08, 3.94, 19.29], [-0.01, 6.5, 29.06], [4.82, 1.23, 27.92], [-0.01, 6.5, 26.39], [4.82, 1.23, 25.01], [-0.01, 6.5, 23.59], [4.83, 1.23, 22.15], [-0.0, 6.5, 20.77], [4.75, 1.27, 19.28], [2.14, 4.64, 29.06], [3.21, 5.88, 27.92], [2.14, 4.64, 26.39], [3.21, 5.88, 25.01], [2.14, 4.64, 23.59], [3.2, 5.88, 22.15], [2.16, 4.63, 20.75], [3.25, 5.97, 19.29]], "relaxed_positions_A": [[-0.01, 2.17, 6.78], [3.75, 6.5, 7.4], [1.87, 1.08, 8.18], [7.5, 0.0, 9.7], [1.87, 1.08, 10.47], [-0.0, 2.17, 11.24], [1.88, 1.07, 12.76], [0.0, 2.16, 13.53], [-3.74, 6.5, 14.29], [-0.0, 2.17, 15.73], [0.09, 0.02, 16.64], [1.94, 1.21, 17.14], [-1.88, 5.42, 6.78], [5.63, 3.25, 7.4], [-0.0, 4.33, 8.18], [5.63, 3.25, 9.7], [-0.01, 4.33, 10.47], [-1.88, 5.42, 11.24], [0.02, 4.33, 12.76], [-1.85, 5.41, 13.56], [5.62, 3.24, 14.28], [-1.88, 5.39, 15.79], [5.6, 3.17, 16.63], [-0.15, 4.33, 17.14], [3.75, 2.17, 6.78], [-0.0, 6.5, 7.4], [5.63, 1.08, 8.18], [3.75, 0.0, 9.7], [5.62, 1.08, 10.47], [3.75, 2.17, 11.24], [5.62, 1.09, 12.76], [3.73, 2.15, 13.56], [-0.0, 6.5, 14.34], [3.73, 2.18, 15.79], [-0.0, 6.5, 16.97], [5.7, 0.97, 17.14], [1.87, 5.42, 6.78], [1.87, 3.25, 7.4], [3.75, 4.33, 8.18], [1.87, 3.25, 9.7], [3.75, 4.33, 10.47], [1.87, 5.42, 11.24], [3.75, 4.33, 12.77], [1.87, 5.44, 13.56], [1.87, 3.27, 14.29], [1.9, 5.43, 15.79], [1.81, 3.33, 16.65], [3.75, 4.33, 17.32], [1.61, 1.85, 29.13], [2.68, 3.08, 27.99], [1.6, 1.85, 26.46], [2.68, 3.08, 25.08], [1.61, 1.85, 23.65], [2.69, 3.08, 22.21], [1.63, 1.83, 20.87], [2.57, 3.11, 19.32], [-0.54, 3.71, 29.13], [0.53, 4.94, 27.99], [-0.54, 3.7, 26.46], [0.53, 4.94, 25.08], [-0.54, 3.71, 23.65], [0.54, 4.94, 22.22], [-0.53, 3.73, 20.87], [0.55, 4.98, 19.37], [6.43, 0.92, 29.13], [-0.0, 2.16, 27.99], [6.43, 0.92, 26.46], [-0.0, 2.16, 25.08], [6.43, 0.92, 23.65], [0.0, 2.16, 22.15], [6.4, 0.91, 20.87], [-0.01, 2.17, 18.45], [-2.68, 5.56, 29.13], [2.14, 0.3, 27.99], [-2.68, 5.56, 26.46], [2.14, 0.3, 25.08], [-2.69, 5.57, 23.63], [2.14, 0.3, 22.22], [-2.69, 5.54, 20.77], [2.17, 0.28, 19.37], [4.29, 2.78, 29.13], [-2.15, 4.01, 27.99], [4.29, 2.78, 26.46], [-2.15, 4.01, 25.08], [4.29, 2.78, 23.63], [-2.14, 4.03, 22.21], [4.28, 2.8, 20.77], [-2.11, 3.91, 19.32], [-0.0, 6.49, 29.13], [4.82, 1.23, 27.99], [-0.0, 6.49, 26.46], [4.82, 1.23, 25.08], [-0.0, 6.49, 23.65], [4.82, 1.23, 22.22], [-0.0, 6.49, 20.85], [4.8, 1.22, 19.38], [2.14, 4.63, 29.13], [3.22, 5.87, 27.99], [2.14, 4.63, 26.46], [3.21, 5.87, 25.08], [2.14, 4.63, 23.63], [3.21, 5.87, 22.2], [2.17, 4.64, 20.77], [3.29, 5.97, 19.32]], "largest_force_eV_per_A": 0.065}, "notes_on_the_results": {"warnings": ["The crystals have begun to react or mix, and the values include that. These atoms have lost at least half of their shortest bonds to their own crystal, and are bonded to the other: 1 W of WN (from N to Si)."]}, "run_times": ["structure search with the learned potential PET-MAD and D3 (104 atoms): 133 s on 16 vCPUs (Intel Xeon).", "r²SCAN+rVV10 relaxation of a slab in our DFT code, 3 runs (48 to 104 atoms): 83 to 338 s each on 16 vCPUs (AMD EPYC).", "r²SCAN+rVV10 single point of a slab in our DFT code, 3 runs (48 to 104 atoms): 26 to 226 s each on 16 vCPUs (AMD EPYC)."]}